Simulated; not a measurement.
{"formula": "Ba2Pt4SnAs3", "space_group": "P-4m2", "property": "Mössbauer parameters", "of": {"nucleus": "119Sn"}, "method": {"name": "r²SCAN", "program": "dft", "known_error": "In our tests its isomer shifts missed 27 measured ones by 0.12 mm/s on average, and its splittings were typically a quarter off, and too large for tin(II)."}, "notes": ["The parameters are for atoms at rest. Velocities are for the γ ray of 23.87 keV. The splitting has the sign of eQVzz, for the excited level's tabulated quadrupole moment Q of −132 mb (Stone, IAEA, INDC(NDS)-0833, 2021).", "The isomer shift is against CaSnO₃ or SnO₂, from the density at the nucleus by a straight line that is fitted to the measured shifts of 27 sites. How well it ranks similar crystals hasn't been tested.", "Spin–orbit coupling is left out, which can move the gradients at and beside Pt and Sn. In our tests it moved some heavy elements' by next to nothing, and Bi's in Bi₂Se₃ by over half."], "values": {"sites": {"Sn": {"isomer_shift_mm_per_s": 2.0, "quadrupole_splitting_mm_per_s": 1.35, "Vzz_1e21_V_per_m2": -16.3, "asymmetry": 0, "Vzz_axis": "along c"}}}, "structure": {"cell": {"a": 4.604, "c": 10.291}, "sites": [["Ba", "2g", 0, 0.5, 0.2437], ["Pt", "1a", 0, 0, 0], ["Pt", "1b", 0.5, 0.5, 0], ["Pt", "2g", 0, 0.5, 0.6293], ["Sn", "1c", 0.5, 0.5, 0.5], ["As", "1d", 0, 0, 0.5], ["As", "2g", 0, 0.5, 0.8808]], "relaxed_in": "r²SCAN", "starting_structure": "a calculated one from the Alexandria database"}, "ground_state": {"method": "r²SCAN", "program": "dft", "energy_above_hull_meV_per_atom": 123, "magnetic_order": "none"}, "notes_on_the_results": {"notes": ["By Löwdin's projections, Sn's valence shell holds 1.42 s and 2.57 p electrons, of which the p orbital along the axis of Vzz holds 1.00 electrons, and the two across it 0.78 each on average. These counts move charge from anions to cations, so they compare only between sites with like neighbours, and to about 0.03 electron. In our tests such counts followed large changes of a gradient, but not always those of about 10%. In a few test crystals an s electron was worth about +3.6 mm/s of shift, and a p electron −0.4."]}, "run_times": {"this_property": ["r²SCAN single point with electric field gradients, 2 runs (10 atoms): 28 s (968 k-points) and 71 s (1,800 k-points) on 16 vCPUs (Intel Xeon).", "r²SCAN single point (10 atoms, 384 k-points): 92 s on 4 vCPUs (Intel Xeon).", "Together these used 33 vCPU-minutes."]}}